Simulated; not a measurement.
{"step": "N2H4* + Br* → NH2NH* + HBr*", "face": "ε-TaN(10-11)", "about": "Part of a network of reactions for the thermal atomic layer deposition of TaN on itself. The slab was cut from the crystal at rev-vdW-DF2's lattice (a = 5.210, c = 2.913 Å), and is 9.2 Å thick, with its lowest 58% of atoms held and N outermost. In rev-vdW-DF2 it had the lowest surface energy of 12 endings with the film's own formula, of 4 low-index faces that aren't polar, each in its smallest cell. In rev-vdW-DF2's tests of this slab with Cl, CO and an adatom, a finer k-mesh than the energies' moved an energy of adsorption by up to 0.02 eV (0.7%), a wider cell (where the site was the same) by 0.006 eV (0.3%), and more held layers by 0.03 eV (1.1%), where the percentages are of those energies' mean size. Vibrations are taken on a rigid slab, so by the reduced mass the stretch of a bond to one of its N, other than H's, can be a quarter or more too low. The film is taken to be this form of the crystal, though it may grow in another, or be amorphous.", "method": "Plane-wave PAW DFT in our DFT code. rev-vdW-DF2 made the structures and vibrations, from starts that learned potentials proposed, and r²SCAN+rVV10, optB88-vdW and RPBE are single points on those structures. optB88-vdW is close kin to rev-vdW-DF2, so their agreement shows little, and RPBE has no dispersion, so it binds large fragments too weakly. A star marks what is adsorbed. Each fragment is alone in its cell on a clean face, where a film that grows is crowded and rough. Energies are electronic, with no zero-point energy unless they say so. The slab is Ta48N48, with its lowest 56 atoms held, in a cell of 1.12 nm² by 25 Å, with a dipole correction. Its k-mesh is 2×2 shifted for structures and 3×3 shifted for energies, which are extrapolated from a Gaussian smearing of 0.2 eV. Each energy had a search for lower electronic states. rev-vdW-DF2's also tested for a magnet, and the other methods have spin only where it found one. Wavenumbers are with the slab held still, so by the reduced mass the stretch of a bond to one of its atoms is too low, by up to about half where that atom is much the lighter. Reactants and products are each at their lowest found, and apart, from runs that aren't among those timed here. Atoms count as bonded within 1.22 times the sum of their covalent radii plus 0.1 Å, and hollows of different stacking aren't told apart.", "search": "The learned potential PET-MAD began 36 scans and 80 guesses with the bonds half made, and refined the lowest. DFT tried 1 of the lowest paths, and a lower one may exist. Moves between sites and conformers are taken to be faster than the step. One calculator jumped between all these structures, which is the likely cause of any warning on its trajectory's energy.", "known_errors": ["Against 15 barriers of small molecules on Ru, Rh, Ir and NiAl, derived from measurements (three are those of functionals that match molecular beams, one of them RPBE), the mean absolute error was 0.41 eV (46% of the mean size) in rev-vdW-DF2, 0.50 (55%) in r²SCAN+rVV10, 0.35 (39%) in optB88-vdW and 0.16 (18%) in RPBE. On average rev-vdW-DF2 put the 7 from the gas 0.56 eV (77%) too low, the 5 splittings on the surface 0.29 eV (31%) too low and the 3 recombinations 0.28 eV (22%) too high. In rev-vdW-DF2, 29 differences between them of over 0.2 eV (0.87 on average) were 58% off, and 86% had the right sign. So rev-vdW-DF2 missed our pass mark (0.2 eV and 25%, with differences under 50% off and 85% right in sign). RPBE met it. Trends between faces are barely tested. No measured case had a halogen, a precursor or a large ligand, or was on Mo or a silicide.", "A random 162 steps were searched again on PET-MAD alone, about three times as hard and from another seed. In rev-vdW-DF2 its top was over 0.1 eV lower (about 14% of a typical barrier) in 24, and that much higher in 11. Only 10 of the lower ones were converged saddles that lead to the products, and those were at most 0.5 eV lower.", "As a test of the program alone, VASP made r²SCAN+rVV10 single points on the same structures for 1099 steps of smaller fragments without spin. Its barriers differed from our DFT code's by a mean 0.004 eV (0.6% of their mean size), and by at most 0.03."], "outcome": "The top is a saddle that was converged on DFT's forces, with a negative curvature along its mode. DFT relaxations from its two sides gave the structures before and after it. Those could stop at 0.05 eV/Å, so either may be a shelf and no true minimum.", "top_above_the_reactants_eV": {"rev-vdW-DF2": 1.92, "r²SCAN+rVV10": 2.03, "optB88-vdW": 1.89, "RPBE": 1.82, "range": "0.21 eV, 11% of their mean size (0.14 eV without RPBE)"}, "reaction_energy_eV": {"rev-vdW-DF2": 1.25, "r²SCAN+rVV10": 1.4, "optB88-vdW": 1.28, "RPBE": 1.36, "range": "0.15 eV, 11% of their mean size (0.15 eV without RPBE)", "signs": "agree"}, "rates": {"about": "By transition-state theory, at kT/h over the highest in free energy of the top and the two sides, with no tunnelling, diffusion or count of equivalent paths. Where two fragments meet, a constant is per site, and is to be multiplied by both coverages. The adsorbate's atoms vibrate harmonically on a rigid slab, with imaginary modes and those under 50 cm⁻¹ raised to that, which understates the entropy of what is loosely bound.", "°C": [200, 300, 400], "forward": {"rev-vdW-DF2_zero_point_change_to_the_top_eV": -0.21, "rev-vdW-DF2_prefactor_over_the_top_at_300_°C_per_s": "1.4e+13", "log10_rate_constant_per_s": {"rev-vdW-DF2": [-5.2, -1.9, 0.4], "r²SCAN+rVV10": [-6.4, -2.9, -0.5], "optB88-vdW": [-4.9, -1.7, 0.6], "RPBE": [-4.2, -1.1, 1.1], "range": [2.2, 1.8, 1.6], "range_without_RPBE": [1.5, 1.2, 1.1]}}, "backward": {"rev-vdW-DF2_zero_point_change_to_the_top_eV": -0.03, "rev-vdW-DF2_prefactor_over_the_top_at_300_°C_per_s": "9.9e+12", "log10_rate_constant_per_s": {"rev-vdW-DF2": [6.2, 7.4, 8.3], "r²SCAN+rVV10": [6.5, 7.7, 8.5], "optB88-vdW": [6.8, 7.9, 8.7], "RPBE": [8.3, 9.2, 9.8], "range": [2.1, 1.8, 1.5], "range_without_RPBE": [0.6, 0.5, 0.4]}}}, "in_rev-vdW-DF2": {"apart": {"N2H4*": "N to 1 Ta (×2)", "Br*": "Br to 2 Ta", "HBr*": "Br to 1 Ta", "NH2NH*": "N to 2 Ta; N to 1 Ta"}, "along_the_path": {"before": {"eV_against_the_top_on_the_structures_mesh": -1.98, "parting_N1–H3_Å": 1.03, "forming_H3–Br7_Å": 3.98, "bonded": "N to 1 Ta (×2); Br to 2 Ta"}, "top": {"eV_against_the_top_on_the_structures_mesh": 0.0, "parting_N1–H3_Å": 2.68, "forming_H3–Br7_Å": 1.5, "bonded": "N to 1 Ta (×2); Br to 1 Ta"}, "after": {"eV_against_the_top_on_the_structures_mesh": -0.09, "parting_N1–H3_Å": 3.75, "forming_H3–Br7_Å": 1.56, "bonded": "N to 1 Ta (×2); Br to 1 Ta"}}, "at_the_top": {"bonds_to_the_slab_Å": {"N1–Ta(s)": [2.16], "N4–Ta(s)": [2.27], "Br7–Ta(s)": [2.69]}, "own_bonds_Å": {"N1–H2": 1.03, "N1–N4": 1.46, "N4–H5": 1.03, "N4–H6": 1.03, "H3–Br7": 1.5}, "bader_charge_e": -0.63, "bader_charges_e": {"N1": -0.82, "H2": 0.31, "H3": 0.09, "N4": -0.78, "H5": 0.37, "H6": 0.37, "Br7": -0.19}, "work_function_eV": {"clean": 4.28, "with_it": 3.38}, "d_band_centre_of_the_bonded_atoms_when_clean_eV": 0.84, "largest_move_of_a_slab_atom_Å": 0.11, "wavenumbers_cm-1": "93i 44 80 117 123 168 254 328 379 448 549 660 918 1127 1200 1363 1551 1909 3230 3256 3326", "structure_Å": "N1 0.00 0.00 1.08; H2 -0.63 -0.29 1.84; H3 0.53 -2.15 2.58; N4 0.45 1.35 1.39; H5 1.14 1.33 2.15; H6 -0.36 1.92 1.70; Br7 0.71 -3.53 2.05; Ta(s) -1.03 -0.35 -0.79; Ta(s) 1.26 2.26 -0.52; Ta(s) 1.26 -2.97 -0.53"}}, "run_times": ["a search for a fragment's poses with the learned potential PET-MAD (102 atoms): 249 s on 16 vCPUs (AMD EPYC).", "a search for a step's saddles with the learned potential PET-MAD (103 atoms): 3,970 s on 16 vCPUs (Intel Xeon).", "rev-vdW-DF2 search for a saddle and its ends in our DFT code, with the learned potential PET-MAD choosing the steps (103 atoms): 4,142 s on 16 vCPUs (AMD EPYC).", "rev-vdW-DF2 relaxation of a slab in our DFT code (96 atoms): 72 s on 16 vCPUs (AMD EPYC).", "rev-vdW-DF2 single point on a slab in our DFT code, with a search for lower electronic states, 3 runs (96 to 103 atoms): 51 to 1,770 s each on 16 vCPUs (Intel Xeon).", "r²SCAN+rVV10 single point on a slab in our DFT code, with a search for lower electronic states, 2 runs (96 to 103 atoms): 272 to 514 s each on 16 vCPUs (AMD EPYC, Intel Xeon).", "optB88-vdW single point on a slab in our DFT code, with a search for lower electronic states, 2 runs (96 to 103 atoms): 78 to 192 s each on 16 vCPUs (AMD EPYC, Intel Xeon).", "RPBE single point on a slab in our DFT code, with a search for lower electronic states, 2 runs (96 to 103 atoms): 133 to 153 s each on 16 vCPUs (Intel Xeon).", "rev-vdW-DF2 force constants of an adsorbate by finite differences in our DFT code, 2 runs (103 atoms): 450 to 494 s each on 16 vCPUs (AMD EPYC)."]}